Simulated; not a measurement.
{"property": "cleavage", "host": "IrAl", "host_structure": "B2", "plane": "(1 0 0)", "series": ["The cleavage of B2 IrAl", "The cleavage of B2 crystals on (1 0 0)"], "definition": "The work of separation is the energy to part the crystal at a cut, per unit area, and so is the sum of the two new faces' energies. The rigid one moves the two sides apart with no atom relaxed, and the traction is its slope with the opening. The cut is the one with the lowest relaxed work that was found in the plane's own cell, and the lowest work also counts any wider cell that was searched. Griffith's toughness is the stress intensity at which a sharp mode-I crack on this plane releases the lowest work, by anisotropic elasticity in plane strain. It is given as a range over the directions of the crack's front. It leaves out lattice trapping and plastic flow, so a ductile metal's real toughness is far higher. The z axis is the plane's normal, so a slab's upper face is (1 0 0).", "method": "r²SCAN in VASP 6.6.1 (a patched build), on 12 atoms that are 17.9 Å thick, in a cell of 2.99 × 2.99 Å, with about 12.5 Å of vacuum once they're apart. The learned potential PET-MAD ranked 1 cut of the plane's own cell, and searched the lowest for other forms, in 58 relaxations from shakes and bursts of heat. It searched 2 doubled cells and the 2×2 one likewise, for reconstructions and stepped cuts, in 1338 more. r²SCAN then relaxed the starts that are listed, and every value and structure here is DFT's. No atom was added or removed, and a reconstruction of a longer period would be missed. Proposed forms in which a layer peels off were left out, since in a metastable crystal they begin another phase. So were clean faces on which the search's heat or hard shakes had put an atom on another element's site, or sunk one metal below another, which takes diffusion. The slab's middle, with 4 of its atoms, was held as in the crystal. The rest was relaxed on 98 k-points, and the energy is on 242 k-points, with Methfessel–Paxton smearing of 0.2 eV and, where its faces differ, a dipole correction. A relaxation had that only if the slab has a gap and its two vacuum levels differ by over 1 eV. The closed cell has the same points in the plane, and its cut was opened by lengthening its third vector, with fewer points along that as it opens, which can move the curve's tail by up to 3% of the work. All values are from plane waves to 600 eV and the PAW datasets Ir_sv_GW and Al. Stresses were corrected for the basis's Pulay stress. Moments, parallel on each face, were tried on any d elements among the atoms that lose bonds. A magnetic state is given if it's over 4 meV lower, so where moments are just setting in, a traction can be too high by a few per cent of the peak. PBEsol, RPBE and r²SCAN+rVV10 repeated the key energies, and the traction at r²SCAN's peak, as single points on its structures, strained to their own lattices, but for r²SCAN+rVV10, which is on r²SCAN's. The other functionals had the starting moments of r²SCAN's magnetic states, and tried no others. Bader's charges are from critic2. Neighbours are listed out to 3.16 Å, or to 1.22 times the nearest one's distance if that is more, and gaps are those on the k-mesh. There is no spin–orbit coupling, zero-point motion or temperature.", "known_errors": "The main method missed its check against published measurements, most of them taken from abstracts or at second hand: Griffith's toughness was off by 64% (1.3 MPa√m) at the median of 12 measured planes of metallic crystals, and too low in 9, as plastic flow adds to the real one, and the order was right in 60% of the pairs whose measurements differ by over 30%. The plane of lowest toughness was one that is seen to cleave most readily in 36 of 47 crystals. In a sample of planes, a finer k-mesh or a thicker slab moved the work by under 1%, but by 3% where a face reconstructs deeply. Single points in a second code, our DFT code, on the same structures gave most works within 2%, and all within about 4%. With dispersion a slab still attracts its images: twice the vacuum raised such functionals' works by up to 0.013 J/m², which is 3% of a layered crystal's. A harder search of the wider cells was then added wherever a wider form competes, except in metallic elements, but such a plane may have a still lower one. The traction is that of the cut of the lowest rigid work, and on the learned potential another cut's peak is over 10% lower in 4% of planes.", "rigid_work_of_separation_J_per_m2": {"r2SCAN": 7.03, "PBEsol": 7.05, "RPBE": 5.98, "r2SCAN+rVV10": 7.62}, "relaxed_work_of_separation_J_per_m2": {"r2SCAN": 6.51, "PBEsol": 6.59, "RPBE": 5.54, "r2SCAN+rVV10": 7.11}, "relaxed_work_of_separation_in_a_wider_cell_J_per_m2": {"r2SCAN": 4.9, "PBEsol": 5.07, "RPBE": 4.11, "r2SCAN+rVV10": 5.52}, "agreement_on_the_lowest_work": "The methods span 1.41 J/m², or 29% of their mean size.", "peak_traction_GPa": {"r2SCAN": 37.4, "PBEsol": 36.9, "RPBE": 32.3, "r2SCAN+rVV10": 38.7}, "agreement_on_the_traction": "The methods span 6.4 GPa, or 18% of their mean size.", "opening_at_the_peak_r2SCAN_ang": 0.67, "Griffith_toughness_r2SCAN_MPa_sqrt_m": [1.3, 1.31], "stiffness_along_the_normal_r2SCAN_GPa": 393, "cut": {"bonds_broken_in_the_cell": "4 Ir–Al of 2.59 Å, 1 Ir–Ir of 2.99 Å, 1 Al–Al of 2.99 Å", "outermost_atoms": "1 Al on the upper face and 1 Ir on the lower", "gap_between_its_atomic_planes_ang": 1.5, "bonds_broken_per_nm2": 67.1, "rigid_work_per_broken_bond_r2SCAN_eV": 0.65}, "perfect_crystal_r2SCAN": {"space_group": "Pm-3m (221)", "conventional_cell_to_which_the_indices_refer": {"a_ang": 2.991}, "atoms": [{"element": "Ir", "neighbours_ang": "8 Al at 2.590, 6 Ir at 2.991", "bader_charge_e": -2.24}, {"element": "Al", "neighbours_ang": "8 Ir at 2.590, 6 Al at 2.991", "bader_charge_e": 2.24}]}, "rigid_opening_r2SCAN": {"columns": ["opening_ang", "energy_J_per_m2", "traction_GPa"], "rows": ["0 | 0.0 | 0.08", "0.15 | 0.184 | 21.1", "0.3 | 0.587 | 31.1", "0.45 | 1.108 | 36.0", "0.6 | 1.661 | 37.3", "0.67 | 1.921 | 37.4", "0.8 | 2.404 | 36.9", "1.05 | 3.285 | 33.0", "1.4 | 4.318 | 26.1", "1.9 | 5.391 | 17.2", "2.6 | 6.275 | 8.94", "3.6 | 6.84 | 2.85", "apart | 7.026 | –"]}, "starts_on_the_coarser_mesh_r2SCAN": [{"start": "the rigid cut", "work_J_per_m2": 6.51, "ended": "as the one given"}, {"start": "a shake of the best", "work_J_per_m2": 6.51}, {"start": "the potential's lowest", "cells": 2, "cut": "another, which is stepped", "work_J_per_m2": 4.9, "ended": "as the one given"}, {"start": "the potential's lowest", "cells": 2, "cut": "another, which is stepped", "work_J_per_m2": 5.07}], "relaxed_slab_r2SCAN": {"work_function_eV": {"upper_face": 4.51, "lower_face": 4.74}, "outermost_atoms_of_the_upper_face": [{"element": "Al", "depth_ang": 0.0, "moved_outwards_ang": 0.1, "moved_sideways_ang": 0.0, "neighbours_ang": "4 Ir at 2.593, 4 Al at 2.991, 1 Al at 3.054", "bader_charge_e": 1.47}, {"element": "Ir", "depth_ang": 1.5, "moved_outwards_ang": 0.1, "moved_sideways_ang": 0.0, "neighbours_ang": "4 Al at 2.593, 4 Al at 2.624, 4 Ir at 2.991, 1 Ir at 3.094", "bader_charge_e": -2.56}], "outermost_atoms_of_the_lower_face": [{"element": "Ir", "depth_ang": 0.0, "moved_outwards_ang": -0.17, "moved_sideways_ang": 0.0, "neighbours_ang": "4 Al at 2.454, 1 Ir at 2.872, 4 Ir at 2.991", "bader_charge_e": -1.44}, {"element": "Al", "depth_ang": 1.24, "moved_outwards_ang": 0.09, "moved_sideways_ang": 0.0, "neighbours_ang": "4 Ir at 2.454, 4 Ir at 2.669, 4 Al at 2.991, 1 Al at 3.047", "bader_charge_e": 2.24}], "structure": {"cell_ang": [[2.991, 0.0, 0.0], [0.0, 2.991, 0.0], [0.0, 0.0, 29.0]], "atoms_ang": ["Ir 0.000 0.000 6.414", "Al -1.496 -1.496 7.658", "Ir 0.000 0.000 9.286", "Al -1.496 -1.496 10.705", "Ir 0.000 0.000 12.232", "Al -1.496 -1.496 13.728", "Ir 0.000 0.000 15.224", "Al -1.496 -1.496 16.719", "Ir 0.000 0.000 18.211", "Al -1.496 -1.496 19.751", "Ir 0.000 0.000 21.304", "Al -1.496 -1.496 22.804"]}}, "slab_in_the_wider_cell_r2SCAN": {"cell": "4.23 × 4.23 Å", "sort": "a stepped cut, which shares the atoms otherwise between the sides", "work_function_eV": 4.17, "outermost_atoms_of_either_face": [{"element": "Al", "depth_ang": 0.0, "neighbours_ang": "4 Ir at 2.477, 1 Al at 2.751", "bader_charge_e": 1.65}, {"element": "Ir", "depth_ang": 1.29, "neighbours_ang": "2 Al at 2.477, 2 Al at 2.495, 2 Al at 2.571, 5 Ir at 2.992", "bader_charge_e": -2.09}], "structure": {"cell_ang": [[2.991, -2.991, 0.0], [2.991, 2.991, 0.0], [0.0, 0.0, 30.4]], "atoms_ang": ["Ir 0.000 0.000 7.759", "Ir 2.991 0.000 7.759", "Al -1.496 -1.496 6.469", "Al 1.496 -1.496 9.083", "Ir 0.000 0.000 10.753", "Ir 2.991 0.000 10.753", "Al -1.496 -1.496 9.221", "Al 1.496 -1.496 12.188", "Ir 0.000 0.000 13.728", "Ir 2.991 0.000 13.728", "Al -1.496 -1.496 12.204", "Al 1.496 -1.496 15.224", "Ir 0.000 0.000 16.719", "Ir 2.991 0.000 16.719", "Al -1.496 -1.496 15.224", "Al 1.496 -1.496 18.243", "Ir 0.000 0.000 19.694", "Ir 2.991 0.000 19.694", "Al -1.496 -1.496 18.259", "Al 1.496 -1.496 21.227", "Ir 0.000 0.000 22.688", "Ir 2.991 0.000 22.688", "Al -1.496 -1.496 21.364", "Al 1.496 -1.496 23.978"]}}, "run_times": ["r²SCAN relaxation of the crystal, in VASP (2 atoms): 201 s on 16 vCPUs (AMD EPYC).", "a search of cuts and their faces on the learned potential PET-MAD (12 atoms): 96 s on 16 vCPUs (Intel Xeon).", "r²SCAN relaxation of a slab, in VASP (12 atoms): 516 s on 16 vCPUs (AMD EPYC).", "r²SCAN trial of moments, in VASP (12 atoms): 459 s on 16 vCPUs (Intel Xeon).", "r²SCAN relaxation of a slab, from a shake, in VASP (12 atoms): 686 s on 16 vCPUs (AMD EPYC).", "r²SCAN single point of the closed cell, in VASP (12 atoms): 216 s on 16 vCPUs (AMD EPYC).", "r²SCAN single point of a slab, in VASP, 2 runs (12 atoms): 529 to 3,239 s each on 16 vCPUs (AMD EPYC).", "r²SCAN single point of a partly opened cut, in VASP, 11 runs (12 atoms): 160 to 358 s each on 16 vCPUs (AMD EPYC, Intel Xeon).", "PBEsol relaxation of the crystal, in VASP (2 atoms): 13 s on 16 vCPUs (AMD EPYC).", "PBEsol single point of the closed cell, in VASP (12 atoms): 74 s on 16 vCPUs (AMD EPYC).", "PBEsol single point of a slab, in VASP, 2 runs (12 atoms): 187 to 247 s each on 16 vCPUs (AMD EPYC).", "PBEsol single point of a partly opened cut, in VASP (12 atoms): 94 s on 16 vCPUs (Intel Xeon).", "RPBE relaxation of the crystal, in VASP (2 atoms): 27 s on 16 vCPUs (AMD EPYC).", "RPBE single point of the closed cell, in VASP (12 atoms): 97 s on 16 vCPUs (AMD EPYC).", "RPBE single point of a slab, in VASP, 2 runs (12 atoms): 127 to 481 s each on 16 vCPUs (AMD EPYC).", "RPBE single point of a partly opened cut, in VASP (12 atoms): 94 s on 16 vCPUs (AMD EPYC).", "r²SCAN+rVV10 single point of the closed cell, in VASP (12 atoms): 181 s on 16 vCPUs (Intel Xeon).", "r²SCAN+rVV10 single point of a slab, in VASP, 2 runs (12 atoms): 414 to 1,537 s each on 16 vCPUs (AMD EPYC).", "r²SCAN+rVV10 single point of a partly opened cut, in VASP (12 atoms): 267 s on 16 vCPUs (AMD EPYC).", "a search of faces in a wider cell on the learned potential PET-MAD, 6 runs (24 to 48 atoms): 249 to 2,013 s each on 16 vCPUs (AMD EPYC, Intel Xeon).", "r²SCAN relaxation of a slab, in VASP, 4 runs (24 atoms): 276 to 725 s each on 32 vCPUs (AMD EPYC, Intel Xeon).", "r²SCAN trial of moments, in VASP (24 atoms): 552 s on 32 vCPUs (AMD EPYC).", "r²SCAN single point of a slab, in VASP, 2 runs (24 atoms): 487 to 1,533 s each on 32 vCPUs (AMD EPYC, Intel Xeon).", "PBEsol single point of a slab, in VASP, 2 runs (24 atoms): 269 to 310 s each on 32 vCPUs (AMD EPYC, Intel Xeon).", "RPBE single point of a slab, in VASP, 2 runs (24 atoms): 203 to 270 s each on 32 vCPUs (AMD EPYC).", "r²SCAN+rVV10 single point of a slab, in VASP, 2 runs (24 atoms): 498 to 892 s each on 32 vCPUs (AMD EPYC).", "r²SCAN phonons and stiffness of the unstrained crystal, in VASP (32 atoms): 706 s on 32 vCPUs (AMD EPYC)."]}